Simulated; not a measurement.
{"formula": "Ba4In2Te2Se5", "space_group": "P4/mbm", "property": "point defect", "of": {"defect": "Se vacancy", "site": ["Se", "2a", 0, 0, 0]}, "method": {"name": "DD-RSH-CAM supercell at one k-point, with the atoms held where r²SCAN+rVV10 left them after a search in PBEsol, and corrected for its size", "program": "VASP 6.6.1, with our DFT code for the band gap and the permittivities, and pydefect 0.10.1 for the correction", "known_error": "Seven anion vacancies' levels were 0.2 eV from measured ones on average."}, "notes": ["Only the nearest neighbours are listed, so longer bonds may be left out.", "The remaining notes are on the crystal's structure and ground state.", "The gap in r²SCAN+rVV10 is typically 20 to 30% too narrow, by our tests.", "With spin–orbit coupling a gap in r²SCAN+rVV10 is usually too narrow, so it needn't be nearer the real one than the gap without."], "caution": "Some of these results are doubtful; see the notes after them.", "values": {"host_band_gap_eV": 3.08, "stable_charges": [2, 0], "further_charges_may_be_stable": true, "transition_levels": [{"charges": "+2/0", "above_valence_band_eV": 2.26, "below_conduction_band_eV": 0.82}]}, "structure": {"cell": {"a": 8.605, "c": 11.338}, "sites": [["Ba", "4e", 0, 0, 0.2867], ["Ba", "4g", 0.155, 0.655, 0], ["In", "4f", 0, 0.5, 0.345], ["Te", "4h", 0.1815, 0.6815, 0.5], ["Se", "2a", 0, 0, 0], ["Se", "8k", 0.3408, 0.8408, 0.1977]], "relaxed_in": "r²SCAN+rVV10", "starting_structure": "a calculated one from the Materials Project"}, "ground_state": {"method": "r²SCAN+rVV10", "program": "our DFT code", "energy_above_hull_meV_per_atom": 0, "magnetic_order": "none"}, "notes_on_the_results": {"notes": ["Charges from +2 to 0 were calculated, in a supercell of 52 atoms whose images lie 12.2 Å apart. There, at one mean-value k-point, away from Γ, VASP relaxed eight defect structures with PBEsol, and then, with r²SCAN+rVV10, the best at each charge that the defect held. A relaxation stops, often at its first step in the second functional, once it is predicted to gain under 4 meV more in the first or 8 meV in the second, and that gain is counted. One that runs out of steps may have up to 50 meV left. The size correction (after Kumagai and Oba) uses a static permittivity of 13.3 to 14.2 by axis. Of two sites it is on the one that is lowest at a charge of +2, by 1.08 eV in PBEsol. Its other charges were started only there, and on another site its levels may differ.", "VASP then ran DD-RSH-CAM on three of the defect's structures and on the perfect cell, with the atoms held. Those are the states that were stable in r²SCAN or might become so, and the hybrid hasn't tested any other charge. The valence-band top is the perfect cell's highest level, moved by r²SCAN's step from its k-point to the true top, and the gap of 3.1 eV is DD-RSH-CAM's by our DFT code. These values leave out spin–orbit coupling, which narrows the ground state's gap by 0.14 eV. DD-RSH-CAM's share of exact exchange falls from 100% at short range to 16% at long range, which is the inverse of the crystal's electronic permittivity, and is half way between at 0.4 Å.", "As the Fermi level rises through the gap, the defect's charge seems to go from +2 to 0. (+2/0) lies 2.26 eV above the valence-band top and 0.82 eV below the conduction-band bottom. It takes more than one electron at once (negative U), and there the charge +1 lies 0.17 eV higher. No negative state was found to be stable in the gap.", "Counting from the valence-band top, the study from r²SCAN+rVV10's energies, in HSE06's gap of 2.7 eV, has (+2/+1) at 1.84 eV; (+1/0) at 2.02 eV. That puts (+2/+1) 0.83 eV and (+1/0) 0.64 eV below HSE06's conduction-band bottom. That study's energy at a charge of +1 isn't plain r²SCAN's, whose self-interaction tends to spread a carrier. The trapped electron's energy is taken from its orbital, as calculated in the same structure without that carrier. Not all of that study's levels are settled.", "At a charge of +2, its 6 nearest Ba (at first 3.25 Å away) move by 0.1 to 0.4 Å outwards, and its 8 nearest Se (at first 3.94 Å away) move about 0.2 Å inwards. At a charge of 0, one Se atom nearby moves 1.1 Å, to lie between two empty sites, and then has 1 In at 2.80 Å and 4 Ba at 2.96 to 3.82 Å.", "With self-interaction taken out, the study in r²SCAN traps an electron 0.83 eV from the conduction-band bottom, at a charge of +1. Methods can differ by half an eV or more on such a carrier, even on one structure.", "No run was made at a negative charge, since the search stops where PBEsol shows no level of the defect's own for more electrons, so such a state isn't ruled out.", "The study in r²SCAN has these doubts, which the hybrid hasn't tested. With the Fermi level at the conduction-band bottom, Te on Se's site and a distant vacancy of Te together cost 2.5 eV less, so there this vacancy may turn into such a pair. A separate search, for the crystal's doping limits, found this defect lower, with a formation energy at the valence-band top of 5.83 eV at a charge of −2, though perhaps on another site. So a stable charge or a level may be missing or wrong here.", "The remaining notes are on the crystal's structure and ground state.", "The ground state's band edges weren't searched for again with spin–orbit coupling, so its gap with that may be too wide."]}, "run_times": {"this_property": ["Our DFT code, r²SCAN DFPT permittivity and Born charges with their ground state (26 atoms, 36 k-points, further k-points of its own for the field's response): 73 s on 16 vCPUs (Intel Xeon).", "Our DFT code, RPA@r²SCAN dielectric matrix at one q-point with its ground state (26 atoms, 1 k-point, 3,502 empty bands, 100 eV screening cutoff): 90 s on 16 vCPUs (AMD EPYC).", "Our DFT code, DD-RSH-CAM single point (26 atoms, 18 k-points): 1.8 min on 32 vCPUs (AMD EPYC).", "Our DFT code, DD-RSH-CAM's screened stand-in single point with band energies (26 atoms, 18 k-points, bands at 3 k-points): 5.2 min on 32 vCPUs (AMD EPYC).", "Our DFT code, r²SCAN single point, 2 runs (26 atoms): 15 s (18 k-points) and 37 s (54 k-points) on 4 vCPUs (Intel Xeon 6975P-C).", "Our DFT code, r²SCAN single point with band energies, 3 runs (26 atoms, 18 k-points): from 27 s (bands at 4 k-points) to 97 s (bands at 16 k-points) on 4 vCPUs, summing to 2.8 min.", "Our DFT code, r²SCAN single point with band energies (26 atoms, 18 k-points, bands at 25 k-points): 4 s on one H100 GPU.", "Our DFT code, HSE06 single point with band energies (26 atoms, 18 k-points, bands at 3 k-points): 3.9 min on 32 vCPUs (AMD EPYC).", "Our DFT code, r²SCAN single point with band energies (26 atoms, 32 k-points, bands at 4 k-points): 33 s on 4 vCPUs (Intel Xeon 6975P-C).", "Our DFT code, r²SCAN DFPT Γ-point phonons, permittivity and Born charges with their ground state (26 atoms, 36 k-points, further k-points of its own for the field's response): 2.1 min on 16 vCPUs (AMD EPYC).", "pydefect, finite-size charge corrections, 13 runs: 2 to 3 s each on 4 vCPUs, summing to 31 s.", "Its runs, timed or not, include those on the perfect crystal, and the semilocal search for the defect's structures."]}}